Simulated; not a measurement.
{"formula": "In2Se5", "space_group": "C2/m", "property": "electric field gradients and quadrupole couplings", "method": {"name": "r²SCAN+rVV10", "program": "dft", "known_error": "In our tests on 74 crystals, 83 quadrupole couplings of various elements lay typically 10% from the measured ones, and within 25% four times in five, though small ones can be far off."}, "notes": ["The gradients are for atoms at rest. Vzz is the tensor's principal value of largest size. A coupling is the size of eQVzz/h, for the isotope's tabulated quadrupole moment Q (Stone, IAEA, INDC(NDS)-0833, 2021). A site's number counts its element's sites in the structure's order.", "Spin–orbit coupling is left out, which can move the gradients at and beside In. In our tests it moved some heavy elements' by next to nothing, and Bi's in Bi₂Se₃ by over half."], "caution": "The crystal's structure or ground state is in some doubt; see the notes after the results.", "values": {"sites": {"In": {"Vzz_1e21_V_per_m2": -10.9, "asymmetry": 0.42, "Vzz_axis": "towards a neighbouring Se", "isotope": "115In", "quadrupole_coupling_size_MHz": 203, "highest_NQR_line_MHz": 33.3}, "Se1": {"Vzz_1e21_V_per_m2": -75.2, "asymmetry": 0.06}, "Se2": {"Vzz_1e21_V_per_m2": -4.17, "asymmetry": 0.21}, "Se3": {"Vzz_1e21_V_per_m2": -6.29, "asymmetry": 0.2}}}, "structure": {"cell": {"a": 12.684, "b": 3.935, "c": 9.192, "beta": 123.75}, "sites": [["In", "4i", 0.3883, 0, 0.6129], ["Se", "2a", 0, 0, 0], ["Se", "4i", 0.1761, 0, 0.6113], ["Se", "4i", 0.4022, 0, 0.0926]], "relaxed_in": "r²SCAN+rVV10", "starting_structure": "a calculated one from the Open Quantum Materials Database"}, "ground_state": {"method": "r²SCAN+rVV10", "program": "dft", "energy_above_hull_meV_per_atom": 55, "magnetic_order": "none"}, "notes_on_the_results": {"notes": ["By Löwdin's projections, In's p orbital along the axis of Vzz holds 0.56 electrons, and the two across it 0.50 each on average. These counts move charge from anions to cations, so they compare only between sites with like neighbours, and to about 0.03 electron. In our tests an imbalance of under 0.2 electron followed the gradient poorly.", "The remaining notes are on the crystal's structure and ground state.", "Another structure of this formula, one built by analogy with a form of In₂Te₅, in space group Cc, lies 36 meV per atom below the crystal.", "At its size, the gap in r²SCAN+rVV10 is typically 20 to 40% too narrow, by our tests, and can be under half the real one."]}, "run_times": {"this_property": ["r²SCAN+rVV10 single point with electric field gradients (7 atoms, 200 k-points): 22 s on 4 vCPUs (AMD EPYC).", "r²SCAN+rVV10 single point (7 atoms, 200 k-points): 27 s on 4 vCPUs (AMD EPYC).", "Together these used 3.3 vCPU-minutes."]}}